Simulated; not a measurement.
{"formula": "EuPO4", "space_group": "P2_1/c", "property": "the elastic constants, and the bulk, shear and Young's moduli", "method": {"name": "small strains, starting from the crystal as relaxed in AM05", "program": "VASP 6.6.1", "run_in": "AM05", "as_run": ["VASP strained the relaxed crystal, in AM05."], "in_general": "The cell is strained slightly along each independent direction, its atoms are relaxed, and the elastic constants are read from the stresses, in the ground state's own method and magnetic order. The moduli are Hill's means for a dense polycrystal at 0 K. They say how a perfect crystal gives at first, and nothing of when it yields or breaks. Our DFT code, VASP or ABINIT gives the forces and stresses, and our own scripts fit the constants to them. Outside our DFT code they also relax the atoms, and they correct VASP's stress for its cutoff.", "caveats": ["The ground state's runs didn't search the filling of the open d or f shell, so a state of lower energy, perhaps with a gap, may have been missed."]}, "notes": ["VASP strained the relaxed crystal, in AM05."], "values": {"bulk_modulus_in_GPa": null, "shear_modulus_in_GPa": null, "Young's_modulus_in_GPa": null}, "structure": {"cell": {"a": 6.358, "b": 6.925, "c": 8.053, "beta": 125.88}, "sites": [["Eu", "4e", 0.1853, 0.1574, 0.2838], ["P", "4e", 0.3075, 0.6625, 0.1955], ["O", "4e", 0.1155, 0.6654, 0.6162], ["O", "4e", 0.1866, 0.5038, 0.2499], ["O", "4e", 0.3389, 0.6028, 0.0262], ["O", "4e", 0.4118, 0.2123, 0.1245]], "relaxed_in": "AM05", "starting_structure": "a measured one from the Crystallography Open Database"}, "notes_on_the_results": {"notes": ["Stiffness: no result. A strained cell's calculation didn't finish."]}, "run_times": {"this_calculation": ["The learned potential PET-OMat, finite-difference Hessian to precondition DFT's relaxation, 5 runs (24 atoms): 9 to 13 s each on 4 vCPUs (Intel Xeon), summing to 55 s.", "VASP, AM05 relaxation in a fixed cell for the elastic constants, 4 runs (24 atoms, 392 k-points, spin-polarised): from 47 min (3 steps) to 68 min (4 steps) on 32 vCPUs, summing to 3.8 h.", "VASP, AM05 relaxation in a fixed cell for the elastic constants, unfinished (24 atoms, 392 k-points, spin-polarised): 5.0 h on 32 vCPUs (AMD EPYC).", "Together these used 283 vCPU-hours."]}}